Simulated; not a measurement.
{"material": "amorphous SiO₂/largely crystalline HfO₂ with an oxide layer of 75% Mg and 25% Y", "family": "dipole layers between amorphous silica and largely crystalline hafnia", "design": {"dopant": "Mg", "codopant": "Y", "share": 25}, "added_cations_1e14_per_cm2": {"Mg": 5.44, "Y": 1.81}, "method": "Learned potentials made this structure. NEP89 quenched the two films, and PET-MAD relaxed them, and then, with every mass set to 25 u, melted the middle of the stack at 5000 K, held it at 3200 K for 4.5 ps, cooled it to 1400 K in 9 ps and then to 100 K, and relaxed it. r²SCAN at 500 eV (PAW, Γ point, dipole correction) then relaxed it for up to 12 steps, towards 0.12 eV/Å. Atoms tagged 0 stayed where the potentials put them, and those tagged 2 moved as one body. The undoped stacks' and crystalline oxides' values were calculated beforehand in the DFT code, with the same PAW files. A threshold shift is the vacuum step of a blank, which is the same stack with a layer of HfO₂, less this stack's.", "check_against_measurements": "This method missed its check: for six elements, differences between mean shifts were 0.32 V off, where 0.25 was allowed and predicting no change gives 0.44. That supports a large change's direction, and not its size. The other quantities are unchecked. Measured with Y alone, in other stacks: −0.14 V for 0.1 nm of its oxide, and −0.22 V for 0.7 nm (Zheng et al., IEEE Transactions on Electron Devices, 2022).", "limits": "There is no silicon channel, gate metal or fixed charge, and the layer was put at the interface by hand. The potentials have no explicit long-range electrostatics. PET-MAD's energies favour large dipoles more than r²SCAN's do, so it probably exaggerates differences between layers. The slab's free faces can set its gap. The melt's height is fixed by an assumed volume for each oxide, which the added thickness mostly repeats.", "note": "This is one small glass. Its step scatters from glass to glass by 0.6 to 1.2 V, depending on the layer, so only the mean of many is a prediction. A state's shares are as the DFT code divides it among the atoms, and another division would give other shares.", "zero_of_the_shifts": "The blank only adds HfO₂ to HfO₂, which should shift nothing, yet its vacuum step lies 0.26 ± 0.05 V from that of the stack with no layer, for an unknown cause. So the zero of these shifts is unsure by about that much, and those from the blank were mostly more negative than the measured ones.", "threshold_shift_of_all_cells_V": {"mean": -0.3, "standard_error": 0.068, "cells": 128, "mean_from_the_stack_with_no_layer": -0.035}, "r2SCAN": {"vacuum_step_hafnia_less_silica_eV": -2.236, "slab_gap_eV": 3.521, "highest_filled_state_shares": {"Si": 0.04, "O": 0.95, "Hf": 0.0, "Y": 0.0, "Mg": 0.01}, "lowest_empty_state_shares": {"Si": 0.0, "O": 0.4, "Hf": 0.6, "Y": 0.0, "Mg": 0.0}, "threshold_shift_V": 0.261, "largest_force_left_eV_per_angstrom": 0.074, "dopants": {"Mg": {"effective_coordination_number": 4.49, "oxygen_bond_angstrom": 2.064, "share_of_its_oxygens_on_Si": 0.67, "share_of_its_oxygens_on_Hf": 0.62}, "Y": {"effective_coordination_number": 4.65, "oxygen_bond_angstrom": 2.231, "share_of_its_oxygens_on_Si": 1.0, "share_of_its_oxygens_on_Hf": 0.12}}, "Si_O_Si_bridges": 36, "oxygens_on_one_Si": 24, "O_O_bonds": 0}, "structure_from_the_learned_potentials": {"cell_angstrom": [10.5, 10.5, 28.0], "elements": "Si Si O O O Si O Si Si O O Si O O Si O O O O O O Si O O Si Si Si Si O O O Si O O O O Si O Si O O O O O Si O O O Si O O Si O Si O O Si O O O Si O Si O O O O O Si O Si O O O O Hf O Hf O Hf O O Hf O Hf Hf O O Hf O O O Hf O Hf O Hf O O O Hf O Hf O Hf Hf O Hf O O O O O O O O O O O O Hf O O O O Hf Hf O O Hf O O O Hf Hf Hf O Hf O O Hf O O O Y Mg O Mg O Mg O Mg O O O O Mg Y Mg O O", "tags": "01101100010001111011011010111101100111011111110010010011101000001100010021211111222212222112121221111122111221211121212122121212122221222111221111111111111111111", "positions_angstrom": [[5.265, 9.789, 6.073], [7.557, 5.748, 9.137], [2.627, 5.378, 12.766], [4.364, 3.748, 6.478], [8.622, 5.151, 10.243], [7.385, 7.342, 15.218], [2.082, 4.79, 7.129], [4.171, 7.804, 8.087], [0.012, 1.104, 6.8], [7.085, 9.27, 11.468], [4.382, 6.175, 7.806], [0.307, 8.926, 5.809], [2.952, 1.602, 7.283], [1.67, 0.79, 12.244], [7.827, 7.966, 10.859], [3.524, 2.416, 18.307], [6.303, 1.316, 11.998], [5.263, 8.869, 7.451], [0.39, 4.596, 11.316], [10.02, 9.953, 11.611], [6.665, 4.502, 8.599], [3.475, 8.326, 11.226], [1.8, 2.925, 9.018], [0.81, 10.486, 5.912], [0.231, 0.279, 12.793], [8.231, 9.89, 6.046], [1.039, 4.846, 12.78], [3.527, 6.558, 13.512], [4.405, 0.143, 16.866], [1.932, 8.208, 11.515], [0.596, 0.721, 8.298], [5.279, 2.558, 11.915], [7.518, 0.86, 14.315], [3.448, 6.298, 5.437], [4.139, 8.991, 5.147], [4.302, 7.43, 12.38], [3.002, 0.651, 11.365], [7.717, 2.103, 9.534], [2.056, 1.378, 8.616], [3.973, 9.863, 11.687], [6.833, 6.932, 10.039], [0.096, 5.904, 13.565], [2.515, 7.422, 14.48], [3.789, 2.027, 11.562], [10.25, 5.297, 9.977], [2.19, 4.715, 15.713], [1.498, 8.148, 5.018], [10.365, 4.466, 8.605], [8.562, 2.071, 14.165], [6.758, 9.815, 5.387], [2.825, 8.132, 7.228], [6.459, 3.067, 9.334], [8.307, 6.558, 7.898], [2.994, 7.885, 5.621], [3.987, 8.034, 9.691], [2.691, 0.481, 9.776], [4.13, 1.307, 15.698], [8.932, 0.849, 6.437], [0.272, 6.743, 9.696], [9.318, 9.075, 5.119], [3.603, 5.219, 6.698], [0.397, 2.699, 6.69], [4.455, 2.186, 7.085], [5.073, 0.924, 6.248], [5.821, 3.538, 10.762], [4.376, 0.628, 14.287], [5.297, 2.321, 8.484], [10.45, 8.149, 7.227], [1.056, 3.74, 7.798], [5.0, 3.436, 13.241], [9.045, 8.014, 8.056], [8.076, 9.159, 7.479], [2.145, 5.649, 22.922], [7.282, 6.084, 14.251], [9.14, 5.649, 22.919], [9.385, 8.486, 17.181], [6.183, 8.464, 15.143], [4.118, 6.227, 18.948], [9.616, 1.547, 12.931], [7.421, 0.438, 18.888], [9.134, 2.84, 22.978], [2.139, 0.399, 22.928], [0.392, 1.691, 22.556], [0.396, 0.437, 20.973], [9.249, 3.249, 17.398], [9.147, 9.528, 21.459], [9.145, 0.4, 22.93], [0.391, 3.164, 21.17], [3.893, 6.939, 22.555], [8.943, 1.73, 18.662], [5.906, 7.18, 18.9], [5.642, 8.089, 22.982], [7.421, 5.701, 18.705], [5.638, 0.399, 22.915], [2.461, 6.647, 16.38], [7.4, 0.432, 20.972], [2.143, 4.277, 21.451], [9.101, 4.508, 19.323], [1.883, 4.342, 19.345], [0.084, 10.069, 17.087], [3.198, 3.689, 14.301], [4.023, 7.662, 17.183], [9.138, 4.274, 21.453], [7.378, 5.685, 20.973], [0.372, 5.843, 18.905], [4.063, 0.64, 18.845], [8.905, 8.528, 9.66], [5.636, 4.279, 21.455], [2.145, 2.841, 22.979], [7.44, 4.186, 17.289], [2.143, 8.091, 22.981], [9.202, 7.01, 18.587], [2.104, 6.813, 18.587], [5.663, 4.666, 19.319], [7.397, 8.41, 21.17], [2.186, 10.252, 19.218], [5.638, 5.647, 22.933], [9.25, 9.709, 19.336], [3.88, 0.43, 20.967], [7.577, 9.645, 17.331], [5.643, 9.52, 21.452], [5.635, 2.839, 22.979], [0.725, 2.093, 17.637], [3.894, 8.406, 21.162], [4.396, 5.593, 14.506], [3.888, 1.69, 22.549], [2.15, 3.561, 17.471], [3.89, 3.153, 21.154], [2.556, 1.954, 15.645], [7.392, 6.938, 22.557], [0.396, 8.41, 21.16], [0.397, 5.686, 20.968], [7.385, 3.159, 21.16], [0.318, 0.503, 18.838], [0.395, 6.943, 22.551], [2.144, 9.527, 21.453], [3.897, 5.682, 20.971], [5.792, 8.555, 17.317], [5.958, 1.712, 18.658], [8.873, 8.037, 15.215], [7.388, 1.693, 22.551], [9.148, 8.089, 22.982], [3.823, 5.004, 17.479], [7.197, 6.972, 16.842], [5.992, 10.075, 13.422], [8.702, 5.569, 12.956], [0.614, 7.433, 16.448], [0.349, 7.849, 14.413], [8.802, 7.29, 11.942], [0.108, 8.183, 10.916], [0.435, 10.051, 14.223], [5.368, 3.384, 17.76], [9.454, 2.216, 15.586], [1.396, 3.419, 13.472], [5.598, 9.709, 19.207], [4.877, 2.796, 15.843], [0.645, 0.948, 15.706], [8.197, 0.683, 11.026], [6.264, 4.378, 14.42], [8.01, 3.553, 13.762], [0.217, 4.634, 17.311]]}, "structure_after_r2SCAN": {"cell_angstrom": [10.5, 10.5, 28.0], "elements": "Si Si O O O Si O Si Si O O Si O O Si O O O O O O Si O O Si Si Si Si O O O Si O O O O Si O Si O O O O O Si O O O Si O O Si O Si O O Si O O O Si O Si O O O O O Si O Si O O O O Hf O Hf O Hf O O Hf O Hf Hf O O Hf O O O Hf O Hf O Hf O O O Hf O Hf O Hf Hf O Hf O O O O O O O O O O O O Hf O O O O Hf Hf O O Hf O O O Hf Hf Hf O Hf O O Hf O O O Y Mg O Mg O Mg O Mg O O O O Mg Y Mg O O", "tags": "01101100010001111011011010111101100111011111110010010011101000001100010021211111222212222112121221111122111221211121212122121212122221222111221111111111111111111", "positions_angstrom": [[5.265, 9.789, 6.073], [7.577, 5.732, 9.14], [2.742, 5.352, 12.674], [4.364, 3.748, 6.478], [8.656, 5.14, 10.245], [7.582, 7.323, 15.108], [2.082, 4.79, 7.129], [4.171, 7.804, 8.087], [0.012, 1.104, 6.8], [7.19, 9.26, 11.448], [4.382, 6.175, 7.806], [0.307, 8.926, 5.809], [2.952, 1.602, 7.283], [1.788, 0.815, 12.218], [7.908, 7.936, 10.863], [3.728, 2.408, 18.215], [6.469, 1.295, 11.927], [5.263, 8.869, 7.451], [0.414, 4.54, 11.307], [10.147, 9.982, 11.487], [6.665, 4.502, 8.599], [3.541, 8.339, 11.211], [1.793, 2.922, 9.022], [0.81, 10.486, 5.912], [0.339, 0.276, 12.698], [8.231, 9.89, 6.046], [1.148, 4.81, 12.729], [3.656, 6.533, 13.408], [4.587, 0.137, 16.732], [2.006, 8.216, 11.557], [0.596, 0.721, 8.298], [5.426, 2.521, 11.872], [7.66, 0.875, 14.308], [3.448, 6.298, 5.437], [4.139, 8.991, 5.147], [4.419, 7.415, 12.288], [3.107, 0.657, 11.329], [7.775, 2.089, 9.41], [2.056, 1.378, 8.616], [4.067, 9.865, 11.637], [6.886, 6.918, 10.064], [0.23, 5.877, 13.52], [2.661, 7.406, 14.382], [3.922, 2.017, 11.531], [10.287, 5.281, 9.98], [2.395, 4.709, 15.607], [1.498, 8.148, 5.018], [10.365, 4.466, 8.605], [8.71, 2.068, 14.087], [6.758, 9.815, 5.387], [2.825, 8.132, 7.228], [6.503, 3.045, 9.281], [8.307, 6.558, 7.898], [2.994, 7.885, 5.621], [4.0, 8.041, 9.675], [2.735, 0.491, 9.756], [4.311, 1.31, 15.582], [8.932, 0.849, 6.437], [0.36, 6.708, 9.724], [9.318, 9.075, 5.119], [3.603, 5.219, 6.698], [0.397, 2.699, 6.69], [4.455, 2.186, 7.085], [5.073, 0.924, 6.248], [5.938, 3.518, 10.732], [4.53, 0.662, 14.154], [5.297, 2.321, 8.484], [10.45, 8.149, 7.227], [1.056, 3.74, 7.798], [5.176, 3.412, 13.189], [9.045, 8.014, 8.056], [8.076, 9.159, 7.479], [2.373, 5.672, 22.78], [7.443, 6.06, 14.161], [9.368, 5.671, 22.777], [9.594, 8.494, 17.053], [6.385, 8.45, 15.039], [4.34, 6.228, 18.808], [9.727, 1.534, 12.846], [7.638, 0.445, 18.744], [9.362, 2.862, 22.836], [2.367, 0.421, 22.786], [0.619, 1.713, 22.414], [0.623, 0.459, 20.831], [9.474, 3.264, 17.277], [9.375, 9.55, 21.317], [9.373, 0.422, 22.788], [0.619, 3.186, 21.028], [4.12, 6.961, 22.413], [9.16, 1.73, 18.523], [6.127, 7.184, 18.78], [5.87, 8.111, 22.84], [7.64, 5.708, 18.561], [5.866, 0.421, 22.773], [2.668, 6.648, 16.271], [7.628, 0.454, 20.83], [2.371, 4.299, 21.309], [9.333, 4.516, 19.185], [2.111, 4.363, 19.214], [0.305, 10.073, 16.953], [3.357, 3.67, 14.181], [4.242, 7.658, 17.056], [9.366, 4.296, 21.311], [7.606, 5.708, 20.83], [0.582, 5.867, 18.759], [4.271, 0.63, 18.707], [8.958, 8.513, 9.649], [5.863, 4.301, 21.313], [2.373, 2.863, 22.837], [7.665, 4.191, 17.153], [2.37, 8.113, 22.838], [9.406, 7.023, 18.472], [2.325, 6.816, 18.458], [5.887, 4.671, 19.187], [7.625, 8.432, 21.028], [2.404, 10.235, 19.093], [5.866, 5.669, 22.791], [9.474, 9.715, 19.2], [4.108, 0.452, 20.825], [7.785, 9.644, 17.204], [5.871, 9.543, 21.309], [5.863, 2.861, 22.837], [0.936, 2.107, 17.527], [4.121, 8.428, 21.02], [4.546, 5.584, 14.388], [4.115, 1.712, 22.406], [2.368, 3.557, 17.356], [4.117, 3.176, 21.012], [2.735, 1.946, 15.544], [7.62, 6.961, 22.414], [0.623, 8.432, 21.018], [0.625, 5.709, 20.826], [7.613, 3.181, 21.018], [0.536, 0.505, 18.693], [0.623, 6.965, 22.408], [2.372, 9.549, 21.311], [4.125, 5.705, 20.829], [6.008, 8.546, 17.199], [6.174, 1.709, 18.511], [9.063, 8.022, 15.101], [7.616, 1.715, 22.409], [9.375, 8.111, 22.84], [4.053, 5.005, 17.346], [7.404, 6.958, 16.728], [6.176, 10.082, 13.376], [8.843, 5.507, 12.865], [0.803, 7.43, 16.37], [0.519, 7.821, 14.3], [8.914, 7.283, 11.926], [0.207, 8.187, 10.871], [0.537, 10.022, 14.112], [5.569, 3.384, 17.645], [9.647, 2.232, 15.477], [1.535, 3.389, 13.408], [5.82, 9.715, 19.081], [5.047, 2.793, 15.753], [0.832, 0.949, 15.564], [8.304, 0.641, 10.852], [6.426, 4.369, 14.357], [8.156, 3.541, 13.673], [0.449, 4.646, 17.184]]}, "run_times": ["melt and quench of 2 cells with the learned potential PET-MAD, 64 runs (161 atoms): 2,203 to 5,291 s each on 4 vCPUs (AMD EPYC, Intel Xeon).", "r²SCAN relaxation, 128 runs (161 atoms): 107 to 1,640 s each on 16 vCPUs (AMD EPYC, Intel Xeon).", "HSE06 single point, 4 runs (161 atoms): 355 to 599 s each on 16 vCPUs (AMD EPYC)."]}